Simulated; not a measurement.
{"formula": "VCo5Ni6", "space_group": "Immm", "property": "Bader charges", "method": {"name": "r²SCAN, with Bader's analysis of the density", "program": "our DFT code", "known_error": "In our tests on over 100 crystals, our DFT code's and VASP's mean charges of an element differed by 0.01 e in the median, and by about 0.3 e at most, in perchlorates, where our DFT code's match a calculation with all the electrons."}, "notes": ["Sites are numbered by element in the order of the structure's list, and are given only where an element's atoms differ by 0.05 e or more.", "A Bader charge is not an oxidation state: in a salt it's usually smaller, and in an alloy it also counts how the atoms share the space.", "Our own script averages the atoms' charges, and gives any maximum of the density on a bond between two like atoms of a non-metal or metalloid to those atoms.", "Electrons between the atoms, as in an electride, count as an atom's unless the density has a maximum there.", "The remaining notes are on the crystal's structure and ground state.", "r²SCAN puts the magnetic metals Cr, Fe and Co too low in energy beside many of their compounds, so one that has been made can seem unstable, most of all where that element is among its competing phases.", "r²SCAN can give a metal moments that are too large, or that the real one lacks, and can choose the wrong order."], "values": {"mean_charges_e": {"V": 1.12, "Co": 0.08, "Ni": -0.25}, "charges_of_unlike_sites_e": {"Co1": 0.16, "Co2": 0.15, "Co3": -0.05, "Ni1": -0.31, "Ni2": -0.22}, "mean_basin_volumes_Å3": {"V": 9.1, "Co": 10.7, "Ni": 11.2}}, "structure": {"cell": {"a": 3.381, "b": 7.243, "c": 10.58}, "sites": [["V", "2a", 0, 0, 0], ["Co", "2d", 0.5, 0, 0.5], ["Co", "4i", 0, 0, 0.3358], ["Co", "4j", 0.5, 0, 0.1686], ["Ni", "4h", 0, 0.2504, 0.5], ["Ni", "8l", 0, 0.2496, 0.1673]], "relaxed_in": "r²SCAN", "starting_structure": "a calculated one from the Alexandria database"}, "ground_state": {"method": "r²SCAN", "program": "our DFT code", "energy_above_hull_meV_per_atom": 49, "magnetic_order": "ferrimagnetic"}, "run_times": {"this_property": ["Our DFT code, r²SCAN single point with Bader charges (12 atoms, 675 k-points, spin-polarised): 3.0 min on 16 vCPUs (Intel Xeon)."]}}